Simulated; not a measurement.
{"formula": "SnTaS2", "space_group": "P-6m2", "property": "electric field gradients and quadrupole couplings", "method": {"name": "r²SCAN", "program": "dft", "known_error": "In our tests on 74 crystals, 83 quadrupole couplings of various elements lay typically 10% from the measured ones, and within 25% four times in five, though small ones can be far off."}, "notes": ["The gradients are for atoms at rest. Vzz is the tensor's principal value of largest size. A coupling is the size of eQVzz/h, for the isotope's tabulated quadrupole moment Q (Stone, IAEA, INDC(NDS)-0833, 2021).", "Spin–orbit coupling is left out, which can move the gradients at and beside Sn and Ta. In our tests it moved some heavy elements' by next to nothing, and Bi's in Bi₂Se₃ by over half."], "caution": "Some of these results are doubtful; see the notes after them.", "values": {"sites": {"Sn": {"Vzz_1e21_V_per_m2": 16.2, "asymmetry": 0.0}, "Ta": {"Vzz_1e21_V_per_m2": -9.86, "asymmetry": 0.0, "isotope": "181Ta", "quadrupole_coupling_size_MHz": 756, "highest_NQR_line_MHz": 162}, "S": {"Vzz_1e21_V_per_m2": 2.03, "asymmetry": 0.0, "Vzz_axis": "along c", "isotope": "33S", "quadrupole_coupling_size_MHz": 3.41, "highest_NQR_line_MHz": 1.71}}}, "structure": {"cell": {"a": 3.327, "c": 8.765}, "sites": [["Sn", "1a", 0, 0, 0], ["Ta", "1d", "1/3", "2/3", 0.5], ["S", "2g", 0, 0, 0.3229]], "relaxed_in": "r²SCAN", "starting_structure": "a calculated one from the Alexandria database"}, "ground_state": {"method": "r²SCAN", "program": "dft", "energy_above_hull_meV_per_atom": 4, "magnetic_order": "none"}, "notes_on_the_results": {"notes": ["By Löwdin's projections, S's p orbital along the axis of Vzz holds 1.49 electrons, and the two across it 1.51 each on average. These counts move charge from anions to cations, so they compare only between sites with like neighbours, and to about 0.03 electron. In our tests an imbalance of under 0.2 electron followed the gradient poorly.", "At Sn and Ta, a coarser mesh of k-points may change the gradient by up to a quarter, or by 0.04 × 10²¹ V/m² where it is small."]}, "run_times": {"this_property": ["r²SCAN single point with electric field gradients (4 atoms, 15,028 k-points): 13 s on 16 vCPUs (AMD EPYC).", "r²SCAN single point with electric field gradients (4 atoms, 6,250 k-points): 25 s on 4 vCPUs (AMD EPYC).", "r²SCAN single point (4 atoms, 3,200 k-points): 22 s on 4 vCPUs (AMD EPYC).", "Together these used 6.6 vCPU-minutes."]}}